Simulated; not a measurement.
{"formula": "Mg8IrIn2", "space_group": "Immm", "property": "Mössbauer parameters", "of": {"nucleus": "193Ir"}, "method": {"name": "r²SCAN", "program": "dft", "known_error": "These runs use's own PAW data, which differ from the ground state's."}, "notes": ["Spin–orbit coupling is left out, which can move the gradients at and beside Ir and In. In our tests it moved some heavy elements' by next to nothing, and Bi's in Bi₂Se₃ by over half."], "structure": {"cell": {"a": 4.729, "b": 6.862, "c": 14.25}, "sites": [["Mg", "4g", 0, 0.228, 0], ["Mg", "4i", 0, 0, 0.176], ["Mg", "8l", 0, 0.2399, 0.3658], ["Ir", "2b", 0, 0.5, 0.5], ["In", "4j", 0.5, 0, 0.319]], "relaxed_in": "r²SCAN", "starting_structure": "a calculated one from the Alexandria database"}, "values": {"sites": {"Ir": {"isomer_shift_mm_per_s": 0.47, "quadrupole_splitting_mm_per_s": -1.92, "Vzz_1e21_V_per_m2": -12.3, "asymmetry": 0.25, "Vzz_axis": "along b"}}}, "ground_state": {"method": "r²SCAN", "program": "dft", "energy_above_hull_meV_per_atom": 12, "magnetic_order": "none"}, "notes_on_the_results": {"notes": ["The parameters are for atoms at rest. Velocities are for the γ ray of 73 keV. The splitting has the sign of eQVzz, for the ground level's tabulated quadrupole moment Q of +751 mb (Stone, IAEA, INDC(NDS)-0833, 2021).", "At Ir, a coarser mesh of k-points changes the quadrupole splitting by 0.19 mm/s.", "By Löwdin's projections in the DFT code, Ir's d orbitals hold 8.82 electrons, and dxy + dx²−y² − (dxz + dyz)/2 − dz² is −0.05, with z along the axis of Vzz. These counts move charge from anions to cations, so they compare only between sites with like neighbours, and to about 0.03 electron. A positive imbalance makes Vzz more positive, but uneven p orbitals, which aren't counted, often outweigh it.", "The isomer shift is against Ir metal, from the density at the nucleus by a straight line that is fitted to the measured shifts of 7 sites. So few sites make the known error itself unsure, and five of them are complex ions, which we calculated in salts of our own choice."]}, "run_times": {"this_property": ["r²SCAN single point with electric field gradients (11 atoms, 960 k-points): 28 s on 4 vCPUs (AMD EPYC).", "r²SCAN single point with electric field gradients on a coarser k-mesh as a check (11 atoms, 432 k-points): 48 s on 4 vCPUs (Intel Xeon).", "r²SCAN single point (11 atoms, 432 k-points): 11 s on 16 vCPUs (AMD EPYC).", "Together these used 8.0 vCPU-minutes."]}}